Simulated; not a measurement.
{"formula": "K2Li2NpO4", "space_group": "C2/m", "property": "Bader charges", "method": {"name": "r²SCAN+U (U = 1 eV on Np), with Bader's analysis of the density", "program": "our DFT code", "known_error": "In our tests on over 100 crystals, our DFT code's and VASP's mean charges of an element differed by 0.01 e in the median, and by about 0.3 e at most, in perchlorates, where our DFT code's match a calculation with all the electrons."}, "notes": ["Sites are numbered by element in the order of the structure's list, and are given only where an element's atoms differ by 0.05 e or more.", "A Bader charge is not an oxidation state: in a salt it's usually smaller, and in an alloy it also counts how the atoms share the space.", "Our own script averages the atoms' charges, and gives any maximum of the density on a bond between two like atoms of a non-metal or metalloid to those atoms.", "The values leave out spin–orbit coupling.", "The remaining notes are on the crystal's structure and ground state.", "The ground state's moments on neptunium are the spins alone, without the orbital moments that spin–orbit coupling brings. The real moments on neptunium, and their order, may be quite different, or they may vanish.", "With spin–orbit coupling a gap in r²SCAN+U is usually too narrow, so it needn't be nearer the real one than the gap without.", "r²SCAN+U can choose the wrong magnetic order, or give one to a crystal that really has none."], "caution": "The crystal's structure or ground state is in some doubt; see the notes after the results.", "values": {"mean_charges_e": {"K": 0.82, "Li": 0.87, "Np": 2.38, "O": -1.44}, "charges_of_unlike_sites_e": {"O1": -1.49, "O2": -1.39}, "mean_basin_volumes_Å3": {"K": 19.4, "Li": 2.9, "Np": 16.6, "O": 17.1}}, "structure": {"cell": {"a": 12.417, "b": 3.49, "c": 6.46, "beta": 112.38}, "sites": [["K", "4i", 0.1399, 0, 0.5694], ["Li", "4i", 0.3165, 0, 0.0202], ["Np", "2a", 0, 0, 0], ["O", "4i", 0.1941, 0, 0.1359], ["O", "4i", 0.4828, 0, 0.2153]], "relaxed_in": "r²SCAN+U (U = 1 eV on Np)", "starting_structure": "a calculated one from the Alexandria database"}, "ground_state": {"method": "r²SCAN+U", "program": "our DFT code", "energy_above_hull_meV_per_atom": 27, "magnetic_order": "ferromagnetic", "kind_of_order_is_decided_in_this_method": false}, "notes_on_the_results": {"notes": ["The remaining notes are on the crystal's structure and ground state.", "The magnetic order is undecided, since the lowest states are too close to rank with confidence."]}, "run_times": {"this_property": ["Our DFT code, r²SCAN+U single point with Bader charges (9 atoms, 360 k-points, spin-polarised): 23 s on 16 vCPUs (Intel Xeon)."]}}